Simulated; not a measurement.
{"property": "XPS core-level shifts at a defect", "host": "zinc-blende GaAs", "formula": "GaAs", "space_group": "F-43m", "defect": "O on a site of As next to Si on a site of Ga", "symbol": "O_As–Si_Ga(0)", "charge": 0, "series": ["Core-level shifts of O in zinc-blende GaAs", "Core-level shifts of Si in zinc-blende GaAs", "Core-level shifts of the host's atoms around a guest on a site of As next to Si on a site of Ga in zinc-blende GaAs"], "method": "Every value is calculated by DFT, and not measured, in the plane-wave PAW program VASP 6.6.1. The cell has 216 sites, on a lattice from r²SCAN in our DFT code, with one mean-value k-point, a cutoff of 410 eV, a finer grid for the density than usual and the PAW files As_GW, Ga_GW, O and Si_GW. The Ga that gets a hole has Ga_d_GW instead, whose d shell is in the valence, both with the hole and without, but not in the relaxation or the table of atoms. The start is the lowest state of this charge in an earlier search of many sites, shapes and spins, in r²SCAN and HSE06. Its relaxation is in the meta-GGA r²SCAN, as a closed shell. That state's bonds, charges and core levels are used to choose at most three atoms, within 5.5 Å of the defect. On that structure, r²SCAN, the screened hybrid HSE06 and the GGA PBEsol give each one's binding energy as the difference of two total energies (ΔSCF), without and with a whole core hole. Its electron leaves the cell, the valence electrons relax, and the atoms and the other core electrons are held. The hole has no spin, and there is no spin–orbit coupling. Such an energy holds a constant of the PAW file, so only its shift is given, from a reference in the same supercell. Our own code aligns each cell with the perfect one by its far atoms' core levels, and takes out the potential of a charged defect's images, as Kumagai and Oba's point charges (Phys. Rev. B 89, 195205) in the crystal's calculated static permittivity. Bader charges are from critic2, with the smooth valence density summed in the whole density's basins, so they can differ from all-electron ones. The warm-ups start from neutral atoms' density, which in a charged cell draws a harmless warning from VASP's mixer (BRMIX).", "definitions": "A positive shift is to a higher binding energy. It's that between two peaks of one sample, with one Fermi level, in the limit of few defects. A defect that moves the Fermi level also moves all the peaks together, which isn't counted. A charged defect's own potential is counted, with no screening by free carriers or by a nearby defect of the other sign. The initial-state part is from the Kohn–Sham core level in the ground state, and the screening part is the rest, which is negative where the electrons screen the hole better than at the reference. The final state is the one that an SCF with a closed shell reached, and there are no satellites, widths or intensities. Few atoms lie beside a dilute defect, so a shift doesn't show that its peak could be seen. A small v is a vacancy.", "lab_check": "This method missed its lab check, whose mark was a mean miss of 25%. On 36 shifts of a host's atom with one or two known bonds changed, r²SCAN's mean miss was 0.63 eV, or 56% of the measured shifts' mean size (59% in HSE06 and 52% in PBEsol). Of the 34 that were measured at 0.3 eV or more, it gave 33 the right sign and 1 almost no shift, but it gave the smaller shift of Si–H in silicon the wrong sign. All are lines of O, C, Si, Ge or As, so no metal's line was checked, and none was measured at a lone defect in a bulk crystal. They are of the same bond at a surface, at an interface or in a film, where its strain, screening and charge differ. Our shift was too large in 13 of the 14 where our defect was charged (mostly O–H), and too small in 15 of the 22 where it was neutral. On 6 shifts between two forms of a guest, mostly in heavily doped or implanted samples, r²SCAN's mean miss was 2.55 eV (89%), with every sign right. Most of that miss is from two shifts in SiO₂ between forms of opposite charge, which it made about 2.5 times too large.", "known_error": "In our tests in r²SCAN, a cell about twice as large moved 35 shifts at 16 charged defects by a mean 0.02 eV (1.5% of their mean size) and at most 0.08, and 12 shifts at 6 neutral ones by a mean 0.04 eV (6%) and at most 0.15, at a deep defect in silicon. A cutoff of 600 eV with harder PAW files for the light elements moved 20 shifts by a mean 0.01 eV (0.7%). Like atoms' core levels in the perfect cells differ by up to 0.04 eV, and mostly by under 0.01, so a shift of under 0.1 eV means little. Searching 61 defects again, with three times the random moves, found a lower state at 7 of their 183 stable charges (4%).", "notes": ["With one k-point, atoms that should be alike beside a deep defect in silicon can differ in their places and shifts, and the most shifted of them is the one given. This host's narrow gap probably gives it the same error.", "In our tests on a few gas molecules, the frozen core of this PAW file for Si made Si 2p shifts about 10% larger than all-electron ΔSCF's in PySCF with bonds to F or Cl, and about 20% with bonds to O.", "r²SCAN gives the Ga with one O at GaAs's neutral interstitial O a 2p shift of −0.21 eV, but the 3d shifts measured at oxidised GaAs have the other sign, at +0.45 and +1.0 eV (Landgren 1984, 10.1116/1.582823). That isn't in the lab check's score, as the number of O on those Ga is unsure."], "lines": [{"line": "O 1s", "atom": "O1", "which": "the defect's own O", "neighbours_in_r²SCAN": "1 Si at 1.62 Å and 1 Ga at 1.97 Å", "Bader_charge_in_r²SCAN_e": -1.48, "against": "the line of O_As(+1) in the same crystal", "note": "With the hole in the reference the far atoms feel only part of the charge that they do of a hole in the perfect crystal (73% in PBEsol). So some charge may have fallen towards that hole, or another final state may lie close by, and this shift is less sure.", "shift_eV": {"r²SCAN": -0.33, "HSE06": -0.38, "PBEsol": -0.3}, "agreement_between_methods": "The three methods agree on the sign. They span 0.08 eV, or 24% of their mean size.", "parts_in_r²SCAN_eV": {"initial_state": -0.91, "screening": 0.58}, "alignment_and_images_included_in_r²SCAN_eV": -0.17, "reference_sites_in_r²SCAN": [{"neighbours": "3 Ga at 2.02 Å", "Bader_charge_e": -1.17}]}, {"line": "Si 2p", "atom": "Si2", "which": "the defect's own Si", "neighbours_in_r²SCAN": "1 O at 1.62 Å and 3 As at 2.37 to 2.51 Å", "Bader_charge_in_r²SCAN_e": 1.85, "against": "the line of Si_Ga(+1) in the same crystal", "note": "With the hole in the reference the far atoms feel only part of the charge that they do of a hole in the perfect crystal (73% in PBEsol). So some charge may have fallen towards that hole, or another final state may lie close by, and this shift is less sure.", "agreement_between_methods": "The three methods agree that it's within 0.1 eV of zero. They span 0.05 eV.", "parts_in_r²SCAN_eV": {"initial_state": -0.27, "screening": 0.3}, "alignment_and_images_included_in_r²SCAN_eV": -0.21, "reference_sites_in_r²SCAN": [{"neighbours": "4 As at 2.39 Å"}]}, {"line": "Ga 2p", "atom": "Ga3", "which": "the Ga whose bonds the defect changes most, or one of several such, which is on or near a site of its own, 2.0 Å from the nearest part of the defect", "neighbours_in_r²SCAN": "1 O at 1.97 Å and 3 As at 2.43 to 2.58 Å", "Bader_charge_in_r²SCAN_e": 0.93, "against": "the line of Ga in the perfect crystal", "shift_eV": {"r²SCAN": 0.39, "HSE06": 0.41, "PBEsol": 0.33}, "agreement_between_methods": "The three methods agree on the sign. They span 0.08 eV, or 21% of their mean size.", "parts_in_r²SCAN_eV": {"initial_state": 0.18, "screening": 0.21}, "alignment_and_images_included_in_r²SCAN_eV": -0.03, "reference_sites_in_r²SCAN": [{"neighbours": "4 As at 2.45 Å", "Bader_charge_e": 0.67}]}], "structure_in_r²SCAN": {"shape": "One O lies between the sites, with 1 Si at 1.62 Å and 1 Ga at 1.97 Å. One Si lies 0.36 Å from a 4-fold site of Ga, with 1 O at 1.62 Å and 3 As at 2.37 to 2.51 Å. A 4-fold site of As is empty, 1.11 Å from the O and 2.38 Å from the Si. Those two atoms are 1.62 Å apart. Of the host's other atoms, these have drawn together: Ga–Ga from 4.01 to 2.75 Å.", "largest_force_eV_per_Å": 0.02, "triplet_above_the_closed_shell_at_this_structure_and_k_point_eV": 1.54, "references": {"O_As(+1)": "One O lies 0.49 Å from a 4-fold site of As, with 3 Ga at 2.02 Å.", "Si_Ga(+1)": "One Si lies on a 4-fold site of Ga, with 4 As at 2.39 Å."}, "primitive_cell_Å": ["2.8340 -2.8341 0.0000", "-2.8340 0.0000 -2.8340", "2.8340 2.8341 0.0000"], "supercell_matrix": [[3, 6, 3], [3, 0, 3], [3, 0, -3]], "nearest_image_Å": 17}, "run_times": ["r²SCAN relaxation in VASP, with core levels and a triplet's single point, 3 runs (216 atoms): 1,169 to 3,541 s each on 16 vCPUs (AMD EPYC).", "r²SCAN relaxation of the perfect cell in VASP, with core levels (216 atoms): 655 s on 16 vCPUs (AMD EPYC).", "r²SCAN single point in VASP, and its Bader charges in critic2, 4 runs (216 atoms): 820 to 1,446 s each on 16 vCPUs (AMD EPYC, Intel Xeon).", "r²SCAN single points without a core hole and with each, in VASP, from a semilocal warm-up, 6 runs (216 atoms): 717 to 1,392 s each on 16 vCPUs (AMD EPYC, Intel Xeon).", "HSE06 single point without a core hole, in VASP, from a semilocal warm-up, 6 runs (216 atoms): 1,531 to 3,657 s each on 16 vCPUs (AMD EPYC).", "HSE06 single point with a core hole, in VASP, from a semilocal warm-up, 7 runs (216 atoms): 1,613 to 2,837 s each on 16 vCPUs (AMD EPYC, Intel Xeon).", "PBEsol single points without a core hole and with each, in VASP, from a semilocal warm-up, 6 runs (216 atoms): 416 to 937 s each on 16 vCPUs (AMD EPYC, Intel Xeon).", "PBEsol single point without a core hole, in VASP, from a semilocal warm-up (216 atoms): 140 s on 16 vCPUs (Intel Xeon)."]}